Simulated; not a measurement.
{"what": "the Si 2p and O 1s XPS lines at a defect", "defect": "a dangling bond on Si, backed by three O", "place": "4.6 Å into the amorphous SiO₂ from interface 1, the Si face, (0001), of 4H-SiC under SiO₂", "stack": "SiO₂ on the polar faces of 4H-SiC", "series": ["XPS lines: the dangling bonds of one stack, in a stack of SiO₂ on the polar faces of 4H-SiC"], "model": "The clean cell has 282 atoms and is 11.1 × 11.1 Å in the plane. It repeats 15 Å of 4H-SiC and 11 Å of amorphous SiO₂, with no vacuum. In the plane the 4H-SiC has r²SCAN's lattice constant (a = 3.078 Å). The film is one small, fully bonded network of about 2.2 g/cm³, which stands in for the glass. Interface 1 has 11 Si–O bonds to the film, with one C adatom on three Si. Interface 2 has eight C–Si and three C–O bonds to the film. The cell is one of 48 networks that were annealed by switching bonds under a model of springs, with eight H atoms on chosen sorts of site. The learned potential PET-MAD relaxed the lowest, and r²SCAN chose among eight for a low energy, a clean gap, a small field in the channel and a usual density. The cell was aged until 47 anneals and pushes with PET-MAD proposed nothing that r²SCAN put 0.01 eV lower. r²SCAN then relaxed its atoms and its period. A real interface has many local structures, and this is only one.", "method": "XPS binding energies by ΔSCF in VASP 6.6.1, with plane waves to 420 eV and PAW potentials, in the screened hybrid HSE06, the meta-GGA r²SCAN and the GGA PBEsol, each self-consistent. A binding energy is the total energy with one core electron taken from one atom, less the ground state's, with the atoms held. The valence electrons relax about the hole. The hole is spherical and has no spin, and the other core electrons are frozen, so there are no multiplets, spin–orbit splittings, satellites or widths. The structures were relaxed beforehand in our DFT code's HSE06. The runs have the one k-point (¼, ¼, ¼). The electron leaves the cell, and the hole's periodic images are removed by this study's own solution of Komsa and Pasquarello's model, with the layers' calculated optical permittivities. That leaves a lone hole at its nearest interface, with the thick layer on each side going on for ever, and with any layer of under 8.5 Å between them as it is. No layer has free carriers. The defect has the lowest form that a search found near its site, from starts that were built by rule or proposed by learned potentials. It's named as it was built, and its bonds show what it became. Only a few of the added and near atoms have a hole. Most near ones were picked for a bond to an added atom or for the largest change of their potential in our DFT code, so they aren't typical. Each charge has the spin that a search for lower electronic states found in our DFT code, and keeps it with the hole. Of the charges that stayed at the defect, those given are up to three that HSE06 has lowest as the Fermi level crosses the gap of 4H-SiC, with the one at its top, and the neutral one of a bare O vacancy. None under −4 was tried, and those over +4 only for some impurities and added protons. The defect's own images are removed by that model too, with static permittivities, and its cell is lined up with the clean stack at the far atoms. The PAW files are C, H, O and Si_GW. VASP's warning from BRMIX comes once, as a charged cell's run starts from neutral atoms' densities, and is harmless there. Where mixing didn't settle, a run went on by direct minimisation, and any error from FEXCP is that first try's.", "known_errors": "Against measurements, this study's HSE06 values (r²SCAN's at metals) were off on average by 0.32 eV (28.4%) in 55 shifts of atoms at interfaces or defects (with the right sign in 50 of the 51 of 0.3 eV or more), 0.33 eV (12.1%) in 16 shifts between layers (with the right sign in 16 of the 16 of 0.3 eV or more) and 0.42 eV (42% of a typical shift of 1 eV) in 38 lines counted from another element's or from a metal's Fermi level. Our marks are 25% with nine right signs in ten for each of the first two groups, and 0.5 eV for the third. By those, the first misses. Without GeO₂'s values, whose miss led us to change Ge's PAW file, the first group was 0.29 eV (26.6%) off, and the first misses. 49 more measured values have no calculated one. A measured peak's assignment to a bonding is itself often inferred, and some were measured on another shell, as Ga's and Ge's 3d. Of the shifts in the first two groups, Si's 36 were 0.20 eV (10.8%) off; O's 12 were 0.50 eV (32.1%) off. As a test of the frozen core, HSE06's shifts between gas molecules were set against all-electron ΔSCF in PySCF: Si 2p was, on average over 5 shifts, 0.26 eV (12%) too large; O 1s was, on average over 15 shifts, 0.02 eV (1%) off. In r²SCAN, a cell of twice the area moved six shifts in three clean stacks by up to 0.04 eV (4% of a shift of 1 eV), and a 4 × 4 mesh of k-points by up to 0.01. A shift between two layers includes this model's interface dipole. Its error can only be judged from the band offsets, which have the functional's own error too. In our DFT code's HSE06 its barrier for holes from 4H-SiC into amorphous SiO₂, at its (0001) face, is 0.64 eV (23%) under the median of 4 laboratories' measurements, which span 1.1 eV. Over this study's defects the size checks average 0.02, 0.03 and 0.07 eV at charges 0, ±1 and ±2 (about 9, 3 and 6% of the initial-state changes), though far-reaching forms have none. At ±3 and ±4, where few have one, the correction for the defect's images averages 0.4 eV (25%). No higher charge has one, so those are the least sure. ", "notes": ["An unpaired electron splits the lines of the atoms that it lies on, and the values are of the mean.", "No value is given where it wasn't run, as r²SCAN's hole had drawn electrons into an empty level. That is so in HSE06 for Si188 in charge 0.", "No value is given where the hole pulls an empty level under the filled ones, and draws electrons into it, which sudden photoemission need not do. That is so in r²SCAN and PBEsol for Si188 in charge 0."], "conventions": "A shift is positive where the binding energy is higher, and counts from a layer's mean line in the clean stack: Si 2p from that of the 4H-SiC and O 1s from that of the amorphous SiO₂. A mean line is that of the layer's regular inner atoms, with their mean initial state and the mean screening of up to three of them. A shift's initial-state part is that of the core's Kohn–Sham level in the ground state, and its final-state part is the rest, which comes from how the hole is screened. Each binding energy is calculated as a difference from the same line in a gas, and put on an absolute scale by the measured Si 2p at 107.3 eV in SiH₄ (as given in Ozaki, arXiv:1607.05544, 2016) and O 1s at 539.9 eV in H₂O (as given in Huang, J. Chem. Theory Comput., 20, 7990, 2024). A shift uses no measured value. The valence edge of 4H-SiC is its bulk's, at the layer's middle in the clean stack, in each functional's own bands, and a crystal's includes spin–orbit coupling. Its distance from this cell's last filled level is our DFT code's, with r²SCAN's for PBEsol. A measurement from the Fermi level is higher by that level's height over the edge. An IAO charge is an atom's charge in our DFT code's intrinsic atomic orbitals, in HSE06, without the hole. Atoms keep their numbers in the clean stack. A depth counts from the plane that divides two layers, which an interface's own atoms can lie on either side of. Interface 1 is the Si face, (0001), of 4H-SiC under SiO₂. Interface 2 is the C face, (000-1), of 4H-SiC under SiO₂. Added atoms follow the last. A change is an atom's binding energy with the defect, less its own in the clean stack. Places in Å count from the defect's centre, with z across the layers. A size check is what a cell of twice the area, relaxed again, would add to a line's initial-state part, going by the potential at that atom in our DFT code's HSE06. The values don't include it.", "mean_lines_of_the_clean_stack": [{"line": "Si 2p", "layer": "4H-SiC", "inner_atoms": 60, "of_which_a_hole_counts_in_the_mean": 1, "shift_eV": "the zero", "Si 2p binding energy from the valence edge of 4H-SiC, eV": {"HSE06": 99.22, "r²SCAN": 99.57, "PBEsol": 99.78}, "standard_deviation_of_their_initial_state_shifts_in_PBEsol_eV": 0.14, "slope_of_the_layer's_initial_state_shifts_along_z_in_PBEsol_eV_per_nm": -0.16, "part of the line that is screening by the other layers, in the continuum model, eV": 0.04}, {"line": "Si 2p", "layer": "amorphous SiO₂", "inner_atoms": 13, "of_which_a_hole_counts_in_the_mean": 3, "shift_eV": {"HSE06": 2.51, "r²SCAN": 2.57, "PBEsol": 2.38}, "Si 2p binding energy from the valence edge of 4H-SiC, eV": {"HSE06": 101.73, "r²SCAN": 102.15, "PBEsol": 102.16}, "standard_deviation_of_their_initial_state_shifts_in_PBEsol_eV": 0.21, "slope_of_the_layer's_initial_state_shifts_along_z_in_PBEsol_eV_per_nm": 0.25, "part of the line that is screening by the other layers, in the continuum model, eV": -0.19}, {"line": "O 1s", "layer": "amorphous SiO₂", "inner_atoms": 29, "of_which_a_hole_counts_in_the_mean": 3, "shift_eV": "the zero", "O 1s binding energy from the valence edge of 4H-SiC, eV": {"HSE06": 530.75, "r²SCAN": 531.24, "PBEsol": 531.48}, "standard_deviation_of_their_initial_state_shifts_in_PBEsol_eV": 0.14, "slope_of_the_layer's_initial_state_shifts_along_z_in_PBEsol_eV_per_nm": 0.25, "part of the line that is screening by the other layers, in the continuum model, eV": -0.17}], "the_same_atoms_in_the_clean_stack": [{"atom": "Si188", "place": "4.6 Å into the amorphous SiO₂ from interface 1", "bonds_angstrom": {"H189": 1.459, "O274": 1.61, "O276": 1.619, "O224": 1.66}, "iao_charge": 1.55, "Si 2p shift, eV": {"HSE06": 1.78, "r²SCAN": 1.85, "PBEsol": 1.69}, "parts_of_PBEsol's_shift_eV": {"initial_state": 0.18, "final_state": 1.51}}, {"atom": "O244", "place": "3.8 Å into the amorphous SiO₂ from interface 1", "bonds_angstrom": {"Si203": 1.62, "Si200": 1.63}, "bond_angles_degrees": [147], "iao_charge": -0.92, "O 1s shift, eV": {"HSE06": -0.15, "r²SCAN": -0.15, "PBEsol": -0.16}, "parts_of_PBEsol's_shift_eV": {"initial_state": -0.04, "final_state": -0.12}}, {"atom": "O224", "place": "3.0 Å into the amorphous SiO₂ from interface 1", "bonds_angstrom": {"Si205": 1.611, "Si188": 1.66}, "bond_angles_degrees": [119], "iao_charge": -0.92, "O 1s shift, eV": {"HSE06": -0.21, "r²SCAN": -0.2, "PBEsol": -0.24}, "parts_of_PBEsol's_shift_eV": {"initial_state": 0.01, "final_state": -0.25}}], "with_the_defect": [{"charge": "+1", "net_spin_moment_mu_B": 0, "Fermi levels at which our DFT code's HSE06 has it lowest of the charges that stayed at the defect, in eV over the valence edge of 4H-SiC where that layer comes nearest, in a gap of 3.13 eV": [0.0, 2.06], "place": "4.3 Å into the amorphous SiO₂ from interface 1", "new_bonds_angstrom": {"Si188–O244": 1.76}, "atoms_with_a_hole": [{"atom": "Si188", "which": "0.0 Å from the defect's centre", "place": "4.3 Å into the amorphous SiO₂ from interface 1", "bonds_angstrom": {"O274": 1.558, "O224": 1.594, "O276": 1.622, "O244": 1.756}, "iao_charge": 1.84, "Si 2p shift, eV": {"HSE06": 4.19, "r²SCAN": 4.21, "PBEsol": 3.93}, "parts_of_PBEsol's_shift_eV": {"initial_state": 2.44, "final_state": 1.49}, "change_eV": {"HSE06": 2.4, "r²SCAN": 2.36, "PBEsol": 2.24}, "parts_of_PBEsol's_change_eV": {"initial_state": 2.26, "final_state": -0.02}, "size_check_eV": -0.02}, {"atom": "O244", "which": "1.8 Å from the defect's centre", "place": "4.0 Å into the amorphous SiO₂ from interface 1", "bonds_angstrom": {"Si200": 1.747, "Si188": 1.756, "Si203": 1.777}, "bond_angles_degrees": [86, 124, 143], "iao_charge": -0.86, "O 1s shift, eV": {"HSE06": 2.74, "r²SCAN": 2.68, "PBEsol": 2.57}, "parts_of_PBEsol's_shift_eV": {"initial_state": 2.88, "final_state": -0.31}, "change_eV": {"HSE06": 2.89, "r²SCAN": 2.83, "PBEsol": 2.73}, "parts_of_PBEsol's_change_eV": {"initial_state": 2.93, "final_state": -0.2}, "size_check_eV": -0.01}, {"atom": "O224", "which": "1.6 Å from the defect's centre", "place": "2.8 Å into the amorphous SiO₂ from interface 1", "bonds_angstrom": {"Si188": 1.594, "Si205": 1.629}, "bond_angles_degrees": [127], "iao_charge": -0.9, "O 1s shift, eV": {"HSE06": 1.36, "r²SCAN": 1.34, "PBEsol": 1.25}, "parts_of_PBEsol's_shift_eV": {"initial_state": 1.42, "final_state": -0.17}, "change_eV": {"HSE06": 1.56, "r²SCAN": 1.53, "PBEsol": 1.49}, "parts_of_PBEsol's_change_eV": {"initial_state": 1.41, "final_state": 0.08}, "size_check_eV": -0.01}], "near_atoms_angstrom": {"Si188": [0.0, 0.0, 0.0], "O274": [-1.03, -1.08, 0.45], "O224": [-0.24, 0.71, -1.41], "O276": [0.58, 0.91, 1.21], "O244": [1.63, -0.63, -0.21], "Si203": [2.15, 0.78, 0.75], "Si205": [-1.45, 0.42, -2.45], "O248": [-2.69, 0.14, -1.47], "Si200": [1.99, -2.3, -0.54], "Si199": [-2.03, -2.34, 0.19], "O247": [2.44, 2.07, -0.13], "O278": [0.86, -2.75, -1.57], "H182": [2.13, -0.04, -2.72], "O245": [0.2, 3.59, 0.09], "O227": [1.74, -3.07, 0.84], "O230": [-1.15, -0.89, -3.35], "O232": [-1.71, -3.03, -1.23]}, "PBEsol's initial-state changes of the near atoms' lines, with no hole, eV": {"Si188 2p": 2.26, "O274 1s": 1.73, "O224 1s": 1.41, "O276 1s": 1.71, "O244 1s": 2.93, "Si203 2p": 1.94, "Si205 2p": 0.7, "O248 1s": 0.59, "Si200 2p": 1.57, "Si199 2p": 1.0, "O247 1s": 1.37, "O278 1s": 1.26, "O245 1s": 0.65, "O227 1s": 1.14, "O230 1s": 0.52, "O232 1s": 0.81}}, {"charge": "0", "net_spin_moment_mu_B": 1, "hirshfeld_spins_in_dft's_HSE06": {"Si188": 0.69}, "Fermi levels at which our DFT code's HSE06 has it lowest of the charges that stayed at the defect, in eV over the valence edge of 4H-SiC where that layer comes nearest, in a gap of 3.13 eV": [2.07, 3.1], "place": "4.6 Å into the amorphous SiO₂ from interface 1", "atoms_with_a_hole": [{"atom": "Si188", "which": "0.0 Å from the defect's centre", "place": "4.6 Å into the amorphous SiO₂ from interface 1", "bonds_angstrom": {"O274": 1.617, "O276": 1.626, "O224": 1.671}, "bond_angles_degrees": [104, 107, 108], "iao_charge": 1.38, "size_check_eV": 0.0}, {"atom": "O244", "which": "3.2 Å from the defect's centre", "place": "3.8 Å into the amorphous SiO₂ from interface 1", "bonds_angstrom": {"Si203": 1.62, "Si200": 1.63}, "bond_angles_degrees": [147], "iao_charge": -0.92, "O 1s shift, eV": {"HSE06": -0.16, "r²SCAN": -0.16, "PBEsol": -0.17}, "parts_of_PBEsol's_shift_eV": {"initial_state": -0.03, "final_state": -0.14}, "change_eV": {"HSE06": -0.01, "r²SCAN": -0.01, "PBEsol": -0.01}, "parts_of_PBEsol's_change_eV": {"initial_state": 0.01, "final_state": -0.02}, "size_check_eV": 0.0}, {"atom": "O224", "which": "1.7 Å from the defect's centre", "place": "3.0 Å into the amorphous SiO₂ from interface 1", "bonds_angstrom": {"Si205": 1.612, "Si188": 1.671}, "bond_angles_degrees": [118], "iao_charge": -0.91, "O 1s shift, eV": {"HSE06": -0.31, "r²SCAN": -0.31, "PBEsol": -0.34}, "parts_of_PBEsol's_shift_eV": {"initial_state": 0.09, "final_state": -0.43}, "change_eV": {"HSE06": -0.11, "r²SCAN": -0.11, "PBEsol": -0.1}, "parts_of_PBEsol's_change_eV": {"initial_state": 0.08, "final_state": -0.18}, "size_check_eV": 0.0}], "near_atoms_angstrom": {"Si188": [0.0, 0.0, 0.0], "O274": [-0.38, -1.56, 0.17], "O276": [1.34, 0.19, 0.9], "O224": [0.42, 0.22, -1.6], "O248": [-1.98, -0.46, -1.83], "Si205": [-0.68, -0.13, -2.73], "Si203": [2.82, 0.03, 0.25], "Si199": [-1.32, -2.83, -0.1], "O245": [0.91, 3.03, -0.19], "O244": [2.84, -1.26, -0.72], "O247": [3.07, 1.44, -0.53], "O235": [-1.34, 3.14, -1.44], "O280": [-2.88, -2.43, 0.03], "O259": [-3.43, -0.38, 1.63], "Si207": [2.52, 2.94, -0.3], "O230": [-0.36, -1.42, -3.65], "O257": [-1.07, 1.12, -3.69]}, "PBEsol's initial-state changes of the near atoms' lines, with no hole, eV": {"Si188 2p": 0.28, "O274 1s": 0.1, "O276 1s": 0.07, "O224 1s": 0.08, "O248 1s": 0.04, "Si205 2p": 0.02, "Si203 2p": 0.02, "Si199 2p": 0.02, "O245 1s": 0.01, "O244 1s": 0.01, "O247 1s": 0.01, "O235 1s": 0.0, "O280 1s": 0.01, "O259 1s": 0.0, "Si207 2p": 0.0, "O230 1s": 0.0, "O257 1s": 0.0}}, {"charge": "−1", "net_spin_moment_mu_B": 0, "Fermi levels at which our DFT code's HSE06 has it lowest of the charges that stayed at the defect, in eV over the valence edge of 4H-SiC where that layer comes nearest, in a gap of 3.13 eV": [3.11, 3.13], "place": "4.7 Å into the amorphous SiO₂ from interface 1", "atoms_with_a_hole": [{"atom": "Si188", "which": "0.0 Å from the defect's centre", "place": "4.7 Å into the amorphous SiO₂ from interface 1", "bonds_angstrom": {"O276": 1.708, "O274": 1.726, "O224": 1.843}, "bond_angles_degrees": [92, 94, 97], "iao_charge": 0.8, "Si 2p shift, eV": {"HSE06": -1.19, "r²SCAN": -1.14, "PBEsol": -1.05}, "parts_of_PBEsol's_shift_eV": {"initial_state": -2.21, "final_state": 1.16}, "change_eV": {"HSE06": -2.98, "r²SCAN": -2.99, "PBEsol": -2.74}, "parts_of_PBEsol's_change_eV": {"initial_state": -2.39, "final_state": -0.35}, "size_check_eV": 0.01}, {"atom": "O244", "which": "3.5 Å from the defect's centre", "place": "3.8 Å into the amorphous SiO₂ from interface 1", "bonds_angstrom": {"Si200": 1.616, "Si203": 1.628}, "bond_angles_degrees": [145], "iao_charge": -0.92, "O 1s shift, eV": {"HSE06": -1.11, "r²SCAN": -1.1, "PBEsol": -1.08}, "parts_of_PBEsol's_shift_eV": {"initial_state": -0.93, "final_state": -0.15}, "change_eV": {"HSE06": -0.96, "r²SCAN": -0.95, "PBEsol": -0.91}, "parts_of_PBEsol's_change_eV": {"initial_state": -0.88, "final_state": -0.03}, "size_check_eV": 0.0}, {"atom": "O224", "which": "1.8 Å from the defect's centre", "place": "3.0 Å into the amorphous SiO₂ from interface 1", "bonds_angstrom": {"Si205": 1.576, "Si188": 1.843}, "bond_angles_degrees": [115], "iao_charge": -0.92, "O 1s shift, eV": {"HSE06": -2.72, "r²SCAN": -2.65, "PBEsol": -2.58}, "parts_of_PBEsol's_shift_eV": {"initial_state": -1.87, "final_state": -0.71}, "change_eV": {"HSE06": -2.51, "r²SCAN": -2.45, "PBEsol": -2.34}, "parts_of_PBEsol's_change_eV": {"initial_state": -1.88, "final_state": -0.46}, "size_check_eV": 0.0}], "near_atoms_angstrom": {"Si188": [0.0, 0.0, 0.0], "O276": [1.53, 0.02, 0.76], "O274": [-0.07, -1.72, -0.09], "O224": [0.61, 0.13, -1.73], "O248": [-1.79, -0.71, -2.12], "Si205": [-0.42, -0.28, -2.85], "Si203": [2.94, -0.15, 0.06], "Si199": [-1.05, -2.94, -0.27], "O245": [1.13, 2.91, -0.34], "O244": [3.05, -1.43, -0.93], "O247": [3.26, 1.26, -0.72], "O259": [-3.23, -0.55, 1.49], "O235": [-1.11, 3.03, -1.64], "O280": [-2.63, -2.57, -0.13], "Si207": [2.73, 2.76, -0.48], "Si218": [-0.07, 3.88, -0.77], "Si211": [-3.24, -0.07, -2.33]}, "PBEsol's initial-state changes of the near atoms' lines, with no hole, eV": {"Si188 2p": -2.39, "O276 1s": -1.78, "O274 1s": -1.74, "O224 1s": -1.88, "O248 1s": -0.98, "Si205 2p": -1.17, "Si203 2p": -1.15, "Si199 2p": -1.1, "O245 1s": -0.78, "O244 1s": -0.88, "O247 1s": -0.87, "O259 1s": -0.74, "O235 1s": -0.66, "O280 1s": -0.82, "Si207 2p": -0.68, "Si218 2p": -0.66, "Si211 2p": -0.66}}], "agreement_of_the_functionals_on_the_changes": {"margin": 0.1, "all methods": {"on_each_atom's_sign": {"agree": 6, "disagree": 0, "too_close_to_tell": 2}, "on_each_pair's_order": {"agree": 27, "disagree": 0, "too_close_to_tell": 1}}, "r²SCAN against HSE06": {"on_each_atom's_sign": {"agree": 7, "disagree": 0, "too_close_to_tell": 1}, "on_each_pair's_order": {"agree": 27, "disagree": 0, "too_close_to_tell": 1}, "mean_difference": -0.00875, "mean_absolute_difference_as_percent_of_the_mean_size": 1.6, "mean_absolute_difference_in_changes_between_atoms_as_percent_of_their_mean_size": 1.6}, "PBEsol against HSE06": {"on_each_atom's_sign": {"agree": 6, "disagree": 0, "too_close_to_tell": 2}, "on_each_pair's_order": {"agree": 27, "disagree": 0, "too_close_to_tell": 1}, "mean_difference": 0.01, "mean_absolute_difference_as_percent_of_the_mean_size": 6.4, "mean_absolute_difference_in_changes_between_atoms_as_percent_of_their_mean_size": 6.6}}, "median minutes for one hole on 32 CPUs, with each functional starting from the last one's orbitals": {"PBEsol": 2.9, "r²SCAN": 3.6, "HSE06": 18.4}, "run_times": ["single points of the ground state in VASP, in PBEsol, then r²SCAN, then HSE06, 4 runs (281 to 282 atoms): 1,246 to 3,851 s each on 32 vCPUs (AMD EPYC, Intel Xeon).", "single points with a core hole in VASP, in PBEsol, then r²SCAN, then HSE06, 18 runs (281 to 282 atoms): 676 to 3,304 s each on 32 vCPUs (AMD EPYC, Intel Xeon).", "single points with a core hole in VASP, in PBEsol, then r²SCAN (281 atoms): 2,047 s on 32 vCPUs (AMD EPYC)."]}